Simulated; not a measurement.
{"formula": "AgPdF4", "space_group": "C2/c", "property": "magnetic ground state among collinear orders", "method": {"name": "r²SCAN", "program": "dft", "known_error": "On insulators without a U in our tests, it told rightly whether a magnet has a net moment or is an antiferromagnet in 124 of 135, missed measured ordered moments by 0.4 μB on average, and gave an order to 9 of 22 that really have none. Its competing phases and elements may have used any of our builds. Put on one zero, their energies agreed within 0.13 meV per atom in nine of ten, but about one magnetic run in fifty ended in another state."}, "notes": ["The moments are spins alone, and a site's is that within a sphere whose radius is about 0.4 of its atom's shortest bond.", "A label such as F2 counts that element's sites, in the structure's order."], "caution": "Some of these results are doubtful; see the notes after them.", "structure": {"cell": {"a": 7.368, "b": 10.86, "c": 5.586, "beta": 130.52}, "sites": [["Ag", "4e", 0, 0.1653, 0.25], ["Pd", "4e", 0, 0.5799, 0.25], ["F", "8f", 0.178, 0.2972, 0.7212], ["F", "8f", 0.203, 0.4529, 0.2636]], "relaxed_in": "r²SCAN", "starting_structure": "a calculated one from the Alexandria database"}, "values": {"magnetic_order": "antiferromagnetic", "kind_of_order_is_decided_in_this_method": true, "net_moment_μB_per_formula_unit": 0.0, "site_moments_μB": {"Pd": [0.61, -0.61], "F2": [0.09, -0.09]}, "list_of_orders": [{"order": "the ground state's order (spins opposed in half of the Pd–Pd pairs at 3.28 Å, none at 4.67 Å and half at 6.56 Å)", "energy_meV_per_magnetic_atom": -2.5}, {"order": "spins opposed in half of the Pd–Pd pairs at 3.28 Å, half at 4.67 Å and none at 6.56 Å", "energy_meV_per_magnetic_atom": -2.2}, {"order": "spins opposed in half of the Pd–Pd pairs at 3.28 Å, half at 4.67 Å and all at 6.56 Å", "energy_meV_per_magnetic_atom": -2.1}, {"order": "spins opposed in half of the Pd–Pd pairs at 3.28 Å, all at 4.67 Å and half at 6.56 Å", "energy_meV_per_magnetic_atom": -2.0}, {"order": "spins opposed in all of the Pd–Pd pairs at 3.28 Å, all at 4.67 Å and none at 6.56 Å", "energy_meV_per_magnetic_atom": -1.4}, {"order": "parallel spins", "energy_meV_per_magnetic_atom": 0}]}, "ground_state": {"method": "r²SCAN", "program": "dft", "energy_above_hull_meV_per_atom": 48}, "notes_on_the_results": {"notes": ["By their coarse meshes of k-points, the list's energies can be several meV off.", "Another structure of this formula, one from Alexandria in space group P2_1/c, lies 36 meV per atom below the crystal.", "Spins are opposed in half of the Pd–Pd pairs at 3.29 Å and in none at 4.65 Å. The spins form (1 1 −1) layers 1.7 to 3.3 Å apart, two up and two down.", "This is the lowest state found from 11 collinear starts. The list's distances and energies, per Pd, are from rougher runs with fewer k-points, on the structure relaxed from parallel spins. With the two compared states relaxed and with the full k-points, this state lies 3.1 meV per Pd below parallel spins. The list leaves out further states, from −1.2 up.", "In its magnetic order, a distortion strains the crystal by up to 0.2%, which is averaged out in the structure that is given.", "Without a U, the gap in r²SCAN of a compound with moments on an open d shell can be several times too narrow."]}}